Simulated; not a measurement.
{"formula": "MnB", "space_group": "Pnma", "property": "relaxed structure and ground state", "method": {"name": "MS2", "program": "VASP 6.6.1", "in_general": "The crystal is relaxed with density functional theory in VASP, a plane-wave PAW code, using MS2, a meta-GGA functional, with spin. DFT starts from a learned potential's guess (PET-MAD or PET-OMat) where that lies near the starting structure, and from the starting structure too where the guess goes far. A few collinear magnetic orders are tried wherever a moment survives, and the relaxation keeps the starting symmetry unless such an order lowers it. All this is at 0 K, for perfectly ordered crystals, without zero-point energy, spin–orbit coupling, a Hubbard U or long-range dispersion forces. VASP gives the energies, forces and stresses, and our own optimiser moves the atoms and the cell, with the stress corrected for the finite cutoff. In our tests, runs on one structure settled in states up to 0.17 eV per atom apart, and volumes were up to 8% too small.", "caveats": ["In our tests on magnetic metals, MS2's runs in VASP on one structure settled in states up to 0.17 eV per atom apart."]}, "structure": {"cell": {"a": 5.504, "b": 2.944, "c": 4.069}, "sites": [["Mn", "4c", 0.1738, 0.25, 0.1193], ["B", "4c", 0.0342, 0.25, 0.6135]], "relaxed_in": "MS2", "starting_structure": "a measured one from the Crystallography Open Database", "before_relaxation": {"space_group": "Pnma", "cell": {"a": 5.563, "b": 2.977, "c": 4.147}, "sites": [["Mn", "4c", 0.1759, 0.25, 0.1208], ["B", "4c", 0.0341, 0.25, 0.6128]]}}, "values": {"volume_Å3_per_atom": 8.24, "density_g_per_cm3": 6.62, "formation_energy_eV_per_atom": -0.439, "band_gap_eV": 0.0, "magnetic_order": "ferromagnetic", "net_spin_moment_μB_per_formula_unit": 1.91, "largest_atomic_spin_moment_μB": 1.89}, "measured": ["Measured at 300 K: a = 5.563 Å, b = 2.977 Å and c = 4.147 Å (Bocarsly et al., Chemistry of Materials, 2019; COD 4003013). The relaxed volume is 4.0% smaller. In the measured cell, the relaxed fractional coordinates put every atom within 0.02 Å of its measured place."], "notes_on_the_results": {"notes": ["Relaxed MnB: space group Pnma, 8 atoms in the primitive cell, 8.24 Å³ per atom, 6.62 g/cm³", "Neighbours: Mn has 7 B at 2.15 to 2.20 Å and 10 Mn at 2.60 to 2.95 Å. B has 2 B at 1.78 Å (112° apart) and 7 Mn at 2.15 to 2.20 Å.", "Formation energy: −0.439 eV per atom, from antiferromagnetic distorted δ-Mn (space group I4/mmm, not its usual form) and α-rhombohedral B (space group R-3m).", "Magnetism: ferromagnetic, with a net moment of 1.91 μB per formula unit (μ₀M = 1.349 T). The moments within atomic spheres, whose radii are about 0.4 of each atom's shortest bond and so grow with it, are Mn 1.89, B −0.07 μB.", "This is the lowest state found from 18 collinear starts. On the structure relaxed from parallel spins, rougher runs with fewer k-points give the states these energies in meV per Mn, by the share of Mn–Mn pairs that are opposed: parallel, 0; none at 2.60 Å, half at 2.65 Å and 1/4 at 2.95 Å, +79; half at 2.60 Å, half at 2.65 Å and 3/4 at 2.95 Å, +83; half at 2.60 Å, half at 2.65 Å and half at 2.95 Å, +97; all at 2.60 Å, all at 2.65 Å and none at 2.95 Å (1.4 μB on Mn), +167. With each relaxed and with the full k-points, the best other state lies 65 meV per Mn higher. The list leaves out further states, from +99 up.", "Band gap (MS2): none, so it is a metal. The density of states at the Fermi level, averaged over about 0.1 eV, is 0.33 per eV per atom. Its spin polarisation is 13%, in favour of the majority spin."]}, "run_times": {"this_calculation": ["VASP, MS2 single point, 15 runs (8 atoms, light settings): from 1.7 min (360 k-points) to 45 min (360 k-points, spin-polarised) on 4 vCPUs, summing to 2.0 h.", "VASP, MS2 single point, 12 runs (spin-polarised): from 5.1 min (8 atoms, 672 k-points) to 36 min (16 atoms, 180 k-points, light settings) on 16 vCPUs (AMD EPYC), summing to 3.0 h.", "The learned potential PET-OMat, finite-difference Hessian to precondition DFT's relaxation, 5 runs: from 7 s to 14 s (both of those: 16 atoms) on 4 vCPUs, summing to 57 s.", "VASP, MS2 relaxation, 4 runs (spin-polarised): from 9.2 min (8 atoms, 280 k-points, 4 steps) to 3.1 h (16 atoms, 150 k-points, 6 steps) on 16 vCPUs, summing to 4.2 h.", "VASP, MS2 relaxation (16 atoms, 336 k-points, spin-polarised, 3 steps): 21 min on 32 vCPUs (AMD EPYC).", "VASP, MS2 single point with band energies (8 atoms, 672 k-points, bands at 300 k-points, spin-polarised): 12 min on 16 vCPUs (AMD EPYC).", "Together these used 137 vCPU-hours."]}}